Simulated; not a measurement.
{"step": "SiH2N(C(CH3)(NCH(CH3)2))(CH(CH3)2)* → SiHN(C(CH3)(NCH(CH3)2))(CH(CH3)2)* + H*", "face": "NiSi₂(111)", "about": "Part of a network of reactions for the thermal atomic layer deposition of NiSi2 on itself. The slab was cut from the crystal at rev-vdW-DF2's lattice (a = 5.437 Å), and is 10.9 Å thick, with its lowest 50% of atoms held and Si outermost. In rev-vdW-DF2 it had the lowest surface energy of 18 endings of 9 low-index faces that aren't polar, each in its smallest cell, at chemical potentials midway between those of the film's equilibria with its two neighbouring solids. In rev-vdW-DF2's tests of this slab with Cl, CO and an adatom, a finer k-mesh than the energies' moved an energy of adsorption by up to 0.02 eV (2.5%), a wider cell (where the site was the same) by 0.009 eV (1.1%), and more held layers by 0.01 eV (1.2%), where the percentages are of those energies' mean size.", "method": "Plane-wave PAW DFT in our DFT code. rev-vdW-DF2 made the structures and vibrations, from starts that learned potentials proposed, and r²SCAN+rVV10, optB88-vdW and RPBE are single points on those structures. optB88-vdW is close kin to rev-vdW-DF2, so their agreement shows little, and RPBE has no dispersion, so it binds large fragments too weakly. A star marks what is adsorbed. Each fragment is alone in its cell on a clean face, where a film that grows is crowded and rough. Energies are electronic, with no zero-point energy unless they say so. The slab is Ni48Si96, with its lowest 72 atoms held, in a cell of 1.54 nm² by 30 Å, with a dipole correction. Its k-mesh is 2×2 shifted for structures and 2×2 shifted for energies, which are extrapolated from a Gaussian smearing of 0.2 eV. Each energy had a search for lower electronic states. rev-vdW-DF2's also tested for a magnet, and the other methods have spin only where it found one. Wavenumbers are with the slab held still, so by the reduced mass the stretch of a bond to one of its atoms is too low, by up to about half where that atom is much the lighter. Reactants and products are each at their lowest found, and apart, from runs that aren't among those timed here. Atoms count as bonded within 1.22 times the sum of their covalent radii plus 0.1 Å, and hollows of different stacking aren't told apart.", "search": "The learned potential PET-MAD began 18 scans and 40 guesses with the bonds half made, and refined the lowest, which it also tried at 24 other places. Another learned potential climbed from 32 copies of the lowest tops. DFT tried 3 of the lowest paths, and a lower one may exist. Moves between sites and conformers are taken to be faster than the step. One calculator jumped between all these structures, which is the likely cause of any warning on its trajectory's energy.", "known_errors": ["Against 15 barriers of small molecules on Ru, Rh, Ir and NiAl, derived from measurements (three are those of functionals that match molecular beams, one of them RPBE), the mean absolute error was 0.41 eV (46% of the mean size) in rev-vdW-DF2, 0.50 (55%) in r²SCAN+rVV10, 0.35 (39%) in optB88-vdW and 0.16 (18%) in RPBE. On average rev-vdW-DF2 put the 7 from the gas 0.56 eV (77%) too low, the 5 splittings on the surface 0.29 eV (31%) too low and the 3 recombinations 0.28 eV (22%) too high. In rev-vdW-DF2, 29 differences between them of over 0.2 eV (0.87 on average) were 58% off, and 86% had the right sign. So rev-vdW-DF2 missed our pass mark (0.2 eV and 25%, with differences under 50% off and 85% right in sign). RPBE met it. Trends between faces are barely tested. No measured case had a halogen, a precursor or a large ligand, or was on Mo or a silicide.", "A random 162 steps were searched again on PET-MAD alone, about three times as hard and from another seed. In rev-vdW-DF2 its top was over 0.1 eV lower (about 14% of a typical barrier) in 24, and that much higher in 11. Only 10 of the lower ones were converged saddles that lead to the products, and those were at most 0.5 eV lower.", "As a test of the program alone, VASP made r²SCAN+rVV10 single points on the same structures for 1099 steps of smaller fragments without spin. Its barriers differed from our DFT code's by a mean 0.004 eV (0.6% of their mean size), and by at most 0.03."], "outcome": "The top is a saddle that was converged on DFT's forces, with a negative curvature along its mode. DFT relaxations from its two sides gave the structures before and after it. Those could stop at 0.05 eV/Å, so either may be a shelf and no true minimum.", "top_above_the_reactants_eV": {"rev-vdW-DF2": 0.65, "r²SCAN+rVV10": 0.7, "optB88-vdW": 0.74, "RPBE": 0.57, "range": "0.17 eV, 26% of their mean size (0.09 eV without RPBE)"}, "reaction_energy_eV": {"rev-vdW-DF2": 0.03, "r²SCAN+rVV10": -0.01, "optB88-vdW": 0.08, "RPBE": -0.1, "range": "0.18 eV, of values near zero (0.09 eV without RPBE)", "signs": "differ, but only by RPBE's"}, "rates": {"about": "By transition-state theory, at kT/h over the highest in free energy of the top and the two sides, with no tunnelling, diffusion or count of equivalent paths. Where two fragments meet, a constant is per site, and is to be multiplied by both coverages. The adsorbate's atoms vibrate harmonically on a rigid slab, with imaginary modes and those under 50 cm⁻¹ raised to that, which understates the entropy of what is loosely bound.", "°C": [200, 300, 400], "forward": {"rev-vdW-DF2_zero_point_change_to_the_top_eV": -0.09, "rev-vdW-DF2_prefactor_over_the_top_at_300_°C_per_s": "1.1e+13", "log10_rate_constant_per_s": {"rev-vdW-DF2": [7.0, 8.1, 8.9], "r²SCAN+rVV10": [6.5, 7.7, 8.6], "optB88-vdW": [6.1, 7.4, 8.3], "RPBE": [7.9, 8.8, 9.5], "range": [1.8, 1.4, 1.2], "range_without_RPBE": [0.9, 0.7, 0.6]}}, "backward": {"rev-vdW-DF2_zero_point_change_to_the_top_eV": -0.06, "rev-vdW-DF2_prefactor_over_the_top_at_300_°C_per_s": "8.3e+12", "log10_rate_constant_per_s": {"rev-vdW-DF2": [7.0, 8.1, 8.8], "r²SCAN+rVV10": [6.0, 7.2, 8.1], "optB88-vdW": [6.6, 7.7, 8.5], "RPBE": [6.4, 7.6, 8.4], "range": [1.0, 0.9, 0.7], "range_without_RPBE": [1.0, 0.9, 0.7]}}}, "in_rev-vdW-DF2": {"apart": {"SiH2N(C(CH3)(NCH(CH3)2))(CH(CH3)2)*": "N to 1 Si; Si to 1 Si", "SiHN(C(CH3)(NCH(CH3)2))(CH(CH3)2)*": "N to 1 Si; Si to 1 Ni and 2 Si", "H*": "H to 1 Si"}, "along_the_path": {"before": {"eV_against_the_top_on_the_structures_mesh": -0.35, "parting_Si18–H19_Å": 1.5, "bonded": "N to 1 Si; Si to 1 Ni and 2 Si"}, "top": {"eV_against_the_top_on_the_structures_mesh": 0.0, "parting_Si18–H19_Å": 1.66, "bonded": "N to 1 Si; Si to 1 Ni and 2 Si; H to 1 Si"}, "after": {"eV_against_the_top_on_the_structures_mesh": -0.62, "parting_Si18–H19_Å": 2.94, "bonded": "N to 1 Si; Si to 1 Ni and 1 Si; H to 1 Si"}}, "at_the_top": {"bonds_to_the_slab_Å": {"N6–Si(s)": [1.84], "Si18–Ni(s)": [2.26], "Si18–Si(s)": [2.51, 2.66], "H19–Si(s)": [1.89]}, "own_bonds_Å": {"C1–C5": 1.51, "C5–N6": 1.37, "N6–C7": 1.5, "C7–C9": 1.53, "C7–C13": 1.53, "C5–N17": 1.33, "N17–Si18": 1.83, "Si18–H19": 1.66, "Si18–H20": 1.49, "N17–C21": 1.5, "C21–C23": 1.53, "C21–C27": 1.52}, "bader_charge_e": -0.31, "bader_charges_e": {"C1": 0.01, "C5": 0.97, "N6": -1.39, "C7": 0.3, "C9": 0.02, "C13": 0.01, "N17": -1.39, "Si18": 1.82, "C21": 0.32, "C23": 0.02, "C27": 0.01}, "work_function_eV": {"clean": 4.74, "with_it": 3.46}, "d_band_centre_of_the_bonded_atoms_when_clean_eV": -2.66, "largest_move_of_a_slab_atom_Å": 0.15, "wavenumbers_cm-1": "516i 10i 48 55 64 90 95 120 140 158 186 198 216 227 234 249 260 270 287 320 347 376 391 428 443 475 488 507 535 574 677 763 794 848 873 898 906 906 920 922 928 976 1010 1020 1092 1110 1117 1124 1147 1159 1272 1298 1304 1336 1344 1347 1352 1359 1367 1371 1388 1396 1423 1425 1428 1433 1442 1442 1443 1449 1457 1469 2123 2891 2929 2934 2936 2943 2953 2991 2993 2997 3010 3011 3011 3013 3017 3018 3040 3065", "structure_Å": "C1 0.00 0.00 3.63; H2 -0.55 -0.82 3.17; H3 0.27 -0.30 4.66; H4 -0.67 0.86 3.69; C5 1.20 0.32 2.79; N6 1.73 -0.66 1.98; C7 2.11 -1.94 2.65; H8 2.66 -2.47 1.85; C9 3.12 -1.66 3.77; H10 3.52 -2.61 4.15; H11 3.96 -1.05 3.40; H12 2.65 -1.13 4.62; C13 0.99 -2.87 3.10; H14 0.18 -2.93 2.35; H15 1.40 -3.89 3.21; H16 0.55 -2.59 4.07; N17 1.75 1.54 2.79; Si18 3.00 1.95 1.52; H19 4.39 1.08 1.80; H20 3.65 3.20 2.01; C21 1.33 2.53 3.83; H22 0.76 1.96 4.58; C23 2.55 3.09 4.57; H24 3.11 3.81 3.95; H25 3.24 2.28 4.88; H26 2.21 3.62 5.47; C27 0.43 3.64 3.29; H28 0.03 4.23 4.13; H29 -0.42 3.23 2.72; H30 0.98 4.32 2.62; Si(s) 1.72 -0.58 0.14; Ni(s) 2.81 1.36 -0.65; Si(s) 5.13 1.29 0.07; Si(s) 1.63 3.37 -0.02"}}, "notes": ["Whatever has over nine atoms other than H is in a wider cell than the rest. Each energy is taken against its own cell's clean slab."], "run_times": ["a search for a fragment's poses with the learned potential PET-MAD (174 atoms): 1,595 s on 16 vCPUs (Intel Xeon).", "a search for a step's saddles with the learned potential PET-MAD (174 atoms): 1,902 s on 16 vCPUs (AMD EPYC).", "rev-vdW-DF2 search for a saddle and its ends in our DFT code, with the learned potential PET-MAD choosing the steps, 2 runs (174 atoms): 1,204 to 1,743 s each on 16 vCPUs (AMD EPYC, Intel Xeon).", "rev-vdW-DF2 relaxation of a slab in our DFT code (144 atoms): 56 s on 16 vCPUs (AMD EPYC).", "rev-vdW-DF2 single point on a slab in our DFT code, with a search for lower electronic states, 3 runs (144 to 174 atoms): 43 to 860 s each on 16 vCPUs (AMD EPYC, Intel Xeon).", "r²SCAN+rVV10 single point on a slab in our DFT code, with a search for lower electronic states, 2 runs (144 to 174 atoms): 229 to 576 s each on 16 vCPUs (AMD EPYC, Intel Xeon).", "optB88-vdW single point on a slab in our DFT code, with a search for lower electronic states, 2 runs (144 to 174 atoms): 49 to 93 s each on 16 vCPUs (AMD EPYC, Intel Xeon).", "RPBE single point on a slab in our DFT code, with a search for lower electronic states, 2 runs (144 to 174 atoms): 35 to 66 s each on 16 vCPUs (AMD EPYC).", "searches for saddles and their ends with a learned potential, and not DFT (174 atoms): 26 s on one shared H100.", "rev-vdW-DF2 force constants of an adsorbate by finite differences in our DFT code, 5 runs (174 atoms): 1,138 to 5,179 s each on 16 vCPUs (AMD EPYC, Intel Xeon)."]}